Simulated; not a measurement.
{"what": "The least recoil energy that knocks HfCl off a surface, as in sputtering and in the ion step of plasma atomic layer etching", "surface": "amorphous HfO₂ with 6.7 OH per nm², then modified (OH replaced by Cl: 8 in the cell, or 6.7 per nm²)", "kick": "It's given to the group HfCl, led by its Hf, along the outward normal. All its atoms get the same velocity, whereas a real collision usually hits one. Of a recoil of the Hf alone, only 83% would be the motion of the group as a whole, so its threshold could be quite different.", "series": "Other records change the material, its ending, the modifier, its coverage, the kicked atoms or the angle.", "method": "Born–Oppenheimer molecular dynamics in plane-wave PAW DFT, with r²SCAN in VASP, a cutoff of 400 eV and no dipole correction. It has Γ alone, Gaussian smearing of 0.08 eV, whose free energy it follows, and the PAW files Cl, H, Hf_pv and O.", "search": "The kicked atoms are given one common velocity, and the rest start still, at 0 K. Velocity Verlet moves them on VASP's forces, with no thermostat and a time step that keeps each move under about 0.1 Å. As bonds stretch, the electrons are solved again from spin-polarised starts, and a lower state is taken. A trial near the threshold then goes back to about where that state became the lower. The energy that it still gains is added to the outward motion of the kicked atoms and their ligands. A trial ends once the leading atom has turned back, or has come clear, with whatever it carries, by 2.5 Å more than the covalent radii's sum and at least 4 Å, or by 0.8 Å less once it's over the whole slab and pulled by under 0.2 eV/Å. One that does neither in 1.6 ps or 700 steps, or that nears the slab's next image, counts as not leaving. One that is clear counts as leaving if it has energy to spare. That is its kinetic energy along the normal, less the binding that remains and the numerical drift of the total energy, of which a hot molecule, or one with atoms that weren't kicked, is charged only its rise's share. The binding comes from the slab and the fragment calculated apart, each neutral and as it stands. Kicks are tried until one that takes it off and one that doesn't lie within 6%. That assumes that a stronger kick never does less, which can fail where the atom runs into others or can take them with it. Where that seemed likely, a weaker kick was tried too.", "limits": "This is one site and one direction, and counts only the first flight. What leaves is taken to be neutral, and the electrons stay in their lowest state that was found. Their total spin is free to change, which a real flight may be too quick for, and would then cost more. There are no vibrations, which would spread the threshold, and no spin–orbit coupling, which would lower it for a heavy open-shell atom. It isn't the ion energy at which sputtering begins, since an ion passes on only part of its energy, and that has to be turned outwards.", "check_against_measurements": "Three thresholds in r²SCAN were checked against electron-beam damage. A threshold's largest part is the energy to free an atom, which was checked by 24 elements' cohesive energies, without zero-point or spin–orbit terms. In r²SCAN those are a mean of 0.36 eV (6%) off, and the differences between elements 0.51 eV (25%), of which 94% have the right sign. The three thresholds meet the marks that were set beforehand, and those differences miss theirs, of 20%. Neither check has a surface of this sort, so it's unchecked.", "slab": "Hf₂₈Cl₈H₆O₅₅, over 119 Å². The slab was cut from a glass that the learned potential PET-MAD-S 1.6 quenched from the melt, and that r²SCAN+rVV10 relaxed to zero stress. Its lower part is held, and carries three split water molecules. That potential placed the water, and annealed the slab, and r²SCAN+rVV10 then chose among several forms. Of the surface before its modification: This is one patch of 1.2 nm² of one glass, whose sites differ from each other and from other patches'. The modified layer is the lowest, in r²SCAN+rVV10 in our DFT code, of those that learned potentials proposed after 10,461 trial structures. A plasma leaves a layer that is less ordered, and often thicker. Its lattice is r²SCAN+rVV10's, from our DFT code. Its free atoms were relaxed in r²SCAN in VASP, to a largest force of 0.04 eV/Å.", "threshold_in_r²SCAN": {"eV": 15.0, "between_eV": [14.74, 15.26], "found": "as the middle of those two kicks, to within 1.7%", "the_Hf_leaves_just_above_it_as": "HfCl₂O"}, "the_kicked_atoms": {"about": "In r²SCAN, before the kick. Bonds are judged by distance, up to 1.25 times the covalent radii's sum, but none is counted between a compound's cations, and only one for an H on a non-metal. Bader's charges scatter by about 0.1 e between like atoms.", "kicked_mass_Da": 213.9, "depth_of_the_Hf_under_the_highest_atom_Å": 2.37, "bonds_to_the_rest_Å": {"Hf–O": [1.92, 2.03], "Hf–Cl": [2.51, 2.53, 2.76]}, "bonds_within_the_group_Å": {"Hf–Cl": [2.38]}, "Bader_charges_e": {"the_kicked_Hf": 2.48, "the_whole_group": 1.84, "mean_of_the_atoms_that_hold_it": {"Cl": -0.65, "O": -1.21}}, "the_slab's_gap_on_these_k_points_eV": 4.23}, "frozen_removal_energy": {"about": "The energy to take the kicked atoms far away with every atom frozen, theirs and the slab's, as single points on the r²SCAN structure. The slab and the free atoms are each neutral, and each the lowest that a few starting spins led to. The other methods start from r²SCAN's electronic states, and only rVV10 has long-range dispersion. Nothing relaxes, so it's more than a desorption energy.", "eV": {"r²SCAN": 17.8, "r²SCAN+rVV10": 18.1, "PBEsol": 17.88, "RPBE": 15.93, "HSE06": 17.73}, "the_methods": "agree that it costs energy", "spread_eV": 2.18, "spread_%_of_r²SCAN's": 12.2, "moments_in_r²SCAN_μB": {"free HfCl": 1, "the slab that is left": 3.0}}, "trials_in_r²SCAN": [{"kick_eV": 12.53, "outcome": "HfCl₃O comes clear, but would fall back", "after_fs": 346, "steps_calculated": 122, "highest_rise_of_the_group's_centre_Å": 3.98, "binding_that_remains_eV": 0.85, "spare_eV": -0.68, "gained_by_changes_of_spin_state_eV": 0.03, "drift_of_the_total_energy_%_of_the_kick": 3.4}, {"kick_eV": 13.97, "outcome": "HfCl₃O comes clear, but would fall back", "after_fs": 335, "steps_calculated": 125, "highest_rise_of_the_group's_centre_Å": 4.56, "binding_that_remains_eV": 1.28, "spare_eV": -0.65, "gained_by_changes_of_spin_state_eV": 0.03, "drift_of_the_total_energy_%_of_the_kick": 3.2}, {"kick_eV": 14.74, "outcome": "HfCl₃O comes clear, but would fall back", "after_fs": 327, "steps_calculated": 127, "highest_rise_of_the_group's_centre_Å": 4.75, "binding_that_remains_eV": 1.11, "spare_eV": -0.51, "gained_by_changes_of_spin_state_eV": 0.03, "drift_of_the_total_energy_%_of_the_kick": 3.4}, {"kick_eV": 15.26, "outcome": "HfCl₂O leaves", "after_fs": 281, "steps_calculated": 109, "highest_rise_of_the_group's_centre_Å": 4.87, "kinetic_energy_along_the_normal_eV": 1.52, "binding_that_remains_eV": 0.19, "spare_eV": 1.11, "drift_of_the_total_energy_%_of_the_kick": 2.9}, {"kick_eV": 16.57, "outcome": "HfCl₂O leaves", "after_fs": 225, "steps_calculated": 93, "highest_rise_of_the_group's_centre_Å": 4.76, "kinetic_energy_along_the_normal_eV": 2.88, "binding_that_remains_eV": 0.17, "spare_eV": 2.47, "drift_of_the_total_energy_%_of_the_kick": 2.4}, {"kick_eV": 25.21, "outcome": "HfCl₂O leaves", "after_fs": 140, "steps_calculated": 84, "highest_rise_of_the_group's_centre_Å": 4.52, "kinetic_energy_along_the_normal_eV": 9.48, "binding_that_remains_eV": 0.24, "spare_eV": 9.12, "drift_of_the_total_energy_%_of_the_kick": 0.8}], "the_slowest_flight_that_left": {"about": "In r²SCAN, after the kick of 15.26 eV. The rise, the kinetic energy and the pull are along the normal, for the centre of mass of the kicked atoms with any ligands that hung on them, less any that have broken away. Their moment is that within the PAW spheres, which hold only part of it.", "columns": ["fs", "rise_Å", "kinetic_energy_eV", "the_cell's_potential_energy_eV", "pull_back_eV_per_Å", "moment_μB"], "rows": [[15.14, 0.55, 13.49, 1.58, 5.31, 0.0], [31.43, 1.08, 10.13, 4.14, 7.04, 0.0], [48.28, 1.54, 6.83, 6.03, 6.57, 0.0], [68.64, 2.01, 5.31, 7.0, 3.08, 0.0], [95.64, 2.52, 2.86, 8.54, 2.19, 0.0], [126.54, 3.01, 2.65, 10.47, -0.09, 0.0], [158.71, 3.51, 2.52, 10.57, 1.47, 0.0], [197.01, 4.03, 1.48, 10.37, 3.14, 0.0], [240.72, 4.5, 1.03, 11.07, 0.31, 0.0]], "hardest_pull_eV_per_Å": 7.29, "at_a_rise_of_Å": 1.34, "as_HfCl₂O_comes_clear": {"angle_from_the_normal_deg": 22, "kinetic_energy_of_its_sideways_motion_eV": 0.24, "kinetic_energy_of_its_rotation_and_vibration_eV": 0.43, "kinetic_energy_of_the_slab_eV": 2.64, "largest_move_of_an_atom_of_the_slab_Å": 1.11}}, "tests_of_the_method": {"The frozen removal energy in r²SCAN on a shifted 2×2 mesh": {"eV": 17.81, "difference_eV": 0.02, "difference_%": 0.1}}, "structure": {"about": "In Å, with atoms counted from 0.", "cell": [[11.045, 0.0, 0.0], [-0.301, 10.819, 0.0], [0.0, 0.0, 27.6]], "symbols": ["O", "O", "O", "Hf", "Hf", "O", "O", "O", "Hf", "O", "Hf", "Hf", "O", "O", "O", "O", "O", "Hf", "O", "Hf", "Hf", "O", "O", "O", "O", "O", "O", "Hf", "O", "O", "Hf", "O", "Hf", "Hf", "O", "Hf", "O", "O", "O", "Hf", "O", "H", "H", "O", "H", "H", "O", "H", "H", "O", "Hf", "O", "O", "O", "O", "O", "Hf", "Hf", "O", "O", "Hf", "O", "O", "Hf", "O", "O", "O", "O", "Hf", "O", "Hf", "O", "Hf", "O", "O", "O", "O", "Hf", "Hf", "Hf", "Hf", "O", "O", "O", "Hf", "O", "O", "Hf", "O", "Cl", "Cl", "Cl", "Cl", "Cl", "Cl", "Cl", "Cl"], "positions": [[4.261, 1.958, 4.916], [9.528, 8.735, 4.066], [10.165, 4.413, 4.75], [1.026, 4.792, 4.981], [-0.088, 9.996, 4.558], [4.146, 7.474, 2.655], [6.901, 8.256, 4.61], [1.971, 3.436, 3.627], [3.057, 7.979, 4.209], [5.046, 4.194, 6.951], [2.333, 1.742, 4.914], [5.618, 2.347, 6.356], [9.872, 0.572, 5.287], [7.57, 2.533, 5.751], [1.544, 9.102, 3.87], [0.983, 5.385, 6.872], [2.018, 6.307, 4.3], [8.725, 8.243, 5.782], [9.403, 6.454, 6.39], [8.717, 4.309, 6.109], [5.617, 9.168, 6.042], [10.53, 9.066, 6.431], [4.279, 2.08, 8.061], [5.564, 0.263, 6.567], [1.72, 0.124, 5.932], [3.958, 7.954, 6.117], [6.887, 7.56, 6.973], [8.797, 1.012, 6.78], [7.66, 9.826, 6.836], [9.74, 2.813, 7.216], [-0.152, 6.857, 7.828], [7.726, 4.499, 7.956], [0.732, 10.249, 7.7], [0.517, 3.438, 7.92], [1.548, 3.061, 6.13], [6.206, 5.764, 7.69], [1.466, 8.172, 7.661], [6.846, 1.814, 8.203], [5.192, 9.052, 8.168], [3.387, 7.977, 8.179], [6.962, 5.309, 5.578], [6.879, 6.044, 4.958], [6.892, 8.544, 3.691], [1.034, 0.885, 3.479], [0.503, 1.544, 3.021], [2.618, 3.776, 3.006], [4.565, 9.685, 4.312], [4.377, 10.627, 4.22], [3.936, 6.808, 2.0], [4.163, 6.149, 8.362], [4.048, 3.942, 8.829], [9.347, 8.078, 8.73], [9.978, 0.183, 8.252], [10.31, 5.095, 8.643], [5.802, 4.347, 9.612], [2.819, 10.208, 8.564], [5.228, 0.347, 8.638], [7.327, 8.687, 8.722], [0.989, 1.473, 8.316], [3.817, 2.881, 10.759], [7.441, 3.189, 9.582], [-0.012, 3.156, 10.024], [0.395, 6.936, 9.995], [4.667, 5.384, 13.249], [6.722, 6.856, 9.392], [0.454, 9.841, 9.738], [4.47, 0.245, 10.552], [6.7, 10.439, 9.504], [10.77, 1.071, 9.993], [8.319, 4.702, 10.763], [10.327, 5.129, 10.623], [8.841, 1.774, 10.223], [2.335, 10.194, 10.608], [2.095, 4.076, 9.239], [6.483, 1.847, 10.922], [7.862, 8.626, 10.828], [2.921, 8.166, 10.272], [9.992, 8.552, 10.629], [7.474, 6.543, 11.2], [7.896, 0.238, 11.122], [4.808, 1.696, 11.953], [1.67, 1.164, 10.899], [9.527, 10.473, 11.223], [0.979, 5.053, 11.714], [1.806, 3.202, 11.177], [9.459, 6.795, 11.581], [3.597, 5.52, 11.531], [2.092, 6.734, 11.442], [6.161, 6.4, 12.602], [3.127, 10.719, 13.124], [2.938, 7.161, 13.761], [6.741, -0.015, 13.241], [3.038, 3.176, 13.522], [4.888, 5.461, 15.616], [-0.196, 2.51, 12.74], [0.711, 8.758, 12.473], [6.209, 3.405, 13.306]], "held_atoms": [0, 1, 2, 3, 4, 5, 6, 7, 8, 9, 10, 11, 12, 13, 14, 15, 16, 17, 18, 19, 20, 21, 22, 23, 24, 25, 26, 27, 28, 29, 30, 31, 32, 33, 34, 35, 36, 37, 38, 39, 40, 41, 42, 43, 44, 45, 46, 47, 48], "kicked_atoms": [63, 93], "direction_of_the_kick": [0, 0, 1], "moves_of_over_0.2_Å_by_the_end_of_the_trial_at_15.26_eV": {"Hf 50": [0.02, 0.13, 0.17], "O 54": [0.12, 0.22, 0.02], "Hf 57": [0.09, 0.21, -0.03], "O 59": [0.16, 0.15, 0.12], "O 62": [0.05, -0.08, -0.19], "Hf 63": [0.95, -0.15, 4.94], "O 64": [0.18, 0.09, -0.07], "O 66": [-0.03, 0.37, 0.09], "O 67": [-0.1, 0.01, 0.22], "Hf 70": [0.1, -0.16, -0.08], "Hf 72": [0.15, 0.12, 0.11], "O 73": [0.01, -0.38, -0.12], "O 74": [0.11, 0.3, 0.34], "Hf 78": [0.19, -0.04, -0.21], "Hf 79": [-0.06, 0.26, 0.15], "Hf 80": [0.02, 0.3, 0.36], "O 85": [0.13, -0.04, -0.22], "O 86": [-0.23, 0.03, -1.01], "Hf 87": [-0.09, -0.03, -0.43], "O 88": [0.65, -0.14, 6.01], "Cl 90": [0.81, -1.29, 3.06], "Cl 92": [-0.35, -0.15, -0.23], "Cl 93": [-0.44, -0.57, 4.56], "Cl 94": [-0.69, -0.32, -0.16], "Cl 95": [0.19, -0.28, 0.05], "Cl 96": [-0.33, -0.43, 0.97]}}, "run_times": ["r²SCAN relaxation in VASP (97 atoms): 701 s on 16 vCPUs (AMD EPYC).", "single point in VASP (r²SCAN), 10 runs (92 to 97 atoms): 376 to 2,538 s each on 16 vCPUs (AMD EPYC, Intel Xeon).", "single points of a free atom or molecule in VASP, in several spin states (r²SCAN), 7 runs (2 to 5 atoms): 141 to 610 s each on 16 vCPUs (AMD EPYC, Intel Xeon).", "a leg of a r²SCAN trajectory in VASP, 24 runs (97 atoms): 829 to 8,587 s each on 16 vCPUs (AMD EPYC, Intel Xeon).", "single points in VASP (r²SCAN, r²SCAN+rVV10, PBEsol, RPBE), 2 runs (95 to 97 atoms): 461 to 2,212 s each on 16 vCPUs (AMD EPYC).", "single points of a free atom or molecule in VASP, in several spin states (r²SCAN, r²SCAN+rVV10, PBEsol, RPBE) (2 atoms): 391 s on 16 vCPUs (AMD EPYC).", "r²SCAN single point in VASP, with Bader's charges by critic2 (97 atoms): 136 s on 16 vCPUs (AMD EPYC).", "single points in VASP (r²SCAN, HSE06), 2 runs (95 to 97 atoms): 1,170 to 3,349 s each on 16 vCPUs (AMD EPYC).", "single points of a free atom or molecule in VASP, in several spin states (r²SCAN, HSE06) (2 atoms): 254 s on 16 vCPUs (Intel Xeon)."]}